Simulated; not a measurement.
{"material": "amorphous In₃₇Sn₃₆Zn₂₇ oxide", "family": "amorphous oxide semiconductors", "design": {"base": "Zn", "second": "Sn", "second_percent": 36, "third": "In", "third_percent": 37, "fourth": null, "fourth_percent": 0}, "nominal_atomic_percent": {"In": 14.54, "O": 60.71, "Sn": 14.15, "Zn": 10.61}, "method": "The learned potential PET-MAD-S 1.6 cooled 6 melts of about 99 atoms (starting temperature 3400 to 4000 K) at 75 to 87 K/ps, with its pressure corrected to DFT's, to 45% of their starting temperature, and then to 300 K in a few ps. r²SCAN+rVV10 then relaxed each glass's atoms and volume at 0 K. Springs kept the hot anions from pairing. So fast a quench leaves more disorder than a real glass has, and the composition may really crystallise or unmix. VASP then calculated the cells in r²SCAN+rVV10 at one k-point, without spin. A cell counts as relaxed if no force is over 0.15 eV/Å. A learned potential proposes how the ions follow a strain or a field, and directions in which it slides are pinned. That can leave one cell's modulus a fifth too high. The moduli are Voigt's averages, an upper bound. Neighbours are counted within 1.32 times the cation's usual distance to its three nearest anions, and their means are over the cations. The mean bond length averages each kind of bond's median. The formation energy is from the elements' crystals and molecules, whose runs had their own cutoff and k-meshes, with no correction. The electrons' responses are plain r²SCAN's. ε∞ is from our DFT code, by perturbation theory on a 3×3×3 mesh, with the cells as VASP had relaxed them. The ions' part of κ is VASP's, with Born charges from a finite field at one k-point. The spectrum is VASP's, of independent electrons on a 3×3×3 mesh, with the empty bands raised by HSE06's shift. Tauc's line is fitted where α is 30,000 to 200,000 per cm, and no gap is given where it ends well below the cells' lowest transitions. The index is at 633 nm, from our DFT code's ε∞, with that spectrum's dispersion.", "check_against_measurements": {"summary": "Against measurements on dense films and bulk glasses of oxides and oxynitrides, this method's mean error, and its root-mean-square error in a change, were: density 1% low and 5% (45 cases); Young's modulus 18% low and 21% (29 cases); index 1% high and 3% (34 cases); dielectric constant κ 3% low and 37% (76 cases); Tauc gap 13% low and 23% (31 cases, and 1 with no value). Over amorphous materials of all sorts, they were 1% high and 2% for 50 bond lengths, and 1% high and 13% for 53 coordination numbers. No formation energy or thermal conductivity was compared. Those cases had ε∞ from VASP's finite field at one k-point, so the index and κ with our DFT code's ε∞ haven't been compared with measurements.", "properties": {"density": {"bar": "met", "least_change_taken_as_resolved": "12%"}, "Young's modulus": {"bar": "missed, with an error in a change of 21% (23% among films), against a bar of 11% and 64% for predicting no change", "least_change_taken_as_resolved": "26%"}, "refractive index": {"bar": "missed, with an error in a change of 4.1% among films, against a bar of 3.5% and 19% for predicting no change", "least_change_taken_as_resolved": "7%"}, "dielectric constant κ": {"bar": "missed, with an error in a change of 37% (45% among films), against a bar of 15% and 90% for predicting no change", "least_change_taken_as_resolved": "57%"}, "mean bond length": {"bar": "missed, with an error in a change of 2.7% among films, against a bar of 2% and 22% for predicting no change", "least_change_taken_as_resolved": "4%"}, "mean coordination number": {"bar": "missed, with an error in a change of 13% (15% among films), against a bar of 10% and 69% for predicting no change", "least_change_taken_as_resolved": "17%"}}}, "density_g_per_cm3": {"mean": 6.563, "standard_error": 0.029, "cells": 6}, "youngs_modulus_gpa": {"mean": 118.101, "standard_error": 2.922, "cells": 6}, "refractive_index": {"mean": 2.176, "standard_error": 0.014, "cells": 4}, "static_dielectric_constant": {"mean": 15.003, "standard_error": 0.277, "cells": 4}, "mean_coordination": {"mean": 5.412, "standard_error": 0.032, "cells": 6}, "mean_bond_length_angstrom": {"mean": 2.092, "standard_error": 0.002, "cells": 6}, "formation_energy_ev_per_atom": {"mean": -1.733, "standard_error": 0.005, "cells": 6}, "reuss_lower_bound_on_youngs_modulus_gpa": 110.953, "neighbours": {"In": {"O": {"number": 5.744, "median_distance_angstrom": 2.164}}, "O": {"In": {"number": 1.372, "median_distance_angstrom": 2.164}, "Sn": {"number": 1.339, "median_distance_angstrom": 2.066}, "Zn": {"number": 0.792, "median_distance_angstrom": 2.011}}, "Sn": {"O": {"number": 5.738, "median_distance_angstrom": 2.066}}, "Zn": {"O": {"number": 4.524, "median_distance_angstrom": 2.011}}}, "notes_on_the_results": {"remarks": ["HSE06's highest filled and lowest empty levels at Γ, which may be a defect's, lie 2.13, 1.91, 2.11, 2.34 eV apart in the cells. It puts the six levels on each side of the gap 1.13 eV further apart, on average, than r²SCAN does.", "No Tauc gap is given, since the fitted line ends below the cells' lowest transitions.", "The cells' own indices are 2.181, 2.214, 2.162, 2.148, and those cells' mean density is 6.587 g/cm³.", "These cells' mean spectrum absorbs at the index's wavelength (α is about 3,000 cm⁻¹), so that figure is the real part."]}, "run_times": ["r²SCAN response to a field in our DFT code, 4 runs (97 to 104 atoms): 28 to 34 s each on one H100."]}